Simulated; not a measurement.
{"formula": "SrAg2F8", "space_group": "I422", "property": "band gap", "method": {"name": "HSE06, without phonons or spin–orbit coupling, but for the values that name the coupling", "program": "dft", "known_error": "In our one test on a compound with trivalent Cu, Ag or Au, the mixed-valent AgO, HSE06's gap was a few tenths of an eV narrower than the measured one, though it often overstates other metals' gaps between d levels."}, "notes": ["If this gap lies between the filled and the empty d levels of Ag, excitations within that shell can absorb light far below it.", "Coordinates of k are in the reciprocal axes of the conventional cell."], "values": {"band_gap_eV": 3.6, "gap_type": "indirect", "valence_top_at": "zone-boundary point k = (0, 0, 1)", "conduction_bottom_at": "zone-boundary point k = (0.5, 0.5, 0)", "least_direct_gap_eV": 3.77, "least_direct_gap_at": "zone-boundary point k = (0.5, 0.5, 0)", "band_gap_with_spin_orbit_eV": 3.59}, "structure": {"cell": {"a": 5.58, "c": 11.258}, "sites": [["Ag", "4d", 0, 0.5, 0.25], ["Sr", "2a", 0, 0, 0], ["F", "16k", 0.1705, 0.3194, 0.8684]], "relaxed_in": "r²SCAN", "starting_structure": "a calculated one, made by putting other elements into a structure from the Materials Project or the Crystallography Open Database and relaxing it with the learned potential PET-OMat"}, "ground_state": {"method": "r²SCAN", "program": "dft", "energy_above_hull_meV_per_atom": 0, "band_gap_eV": 1.97, "magnetic_order": "none"}, "notes_on_the_results": {"notes": ["The gap with spin–orbit coupling is HSE06's, less the 0.01 eV that the coupling takes from the gap in r²SCAN on this structure.", "In hindsight, the test on AgO probably shows no error of HSE06's."]}, "run_times": {"this_property": ["HSE06 single point with band energies (11 atoms, 75 k-points, bands at 3 k-points): 49 s on 16 vCPUs (AMD EPYC).", "r²SCAN+SOC single point with band energies (11 atoms, 75 k-points, with a search for the band edges): 64 s on 16 vCPUs (AMD EPYC).", "Together these used 30 vCPU-minutes.", "Of these, the runs added for a study of the band edges with spin–orbit coupling used 17 vCPU-minutes."]}}